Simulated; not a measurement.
{"formula": "Fe2GeI8", "space_group": "C2/m", "property": "refractive index and optical absorption", "method": {"name": "r²SCAN+U+rVV10 by independent particles, moved to HSE06's gap, without excitons, local fields, phonons or spin–orbit coupling", "program": "dft", "known_error": "We have no test on magnets, and in our tests on 54 other crystals with direct gaps over 1.2 eV, it missed the refractive index measured below the gap by 3% on average."}, "notes": ["In a magnet one shift for all transitions is crude, and those within an ion's own shell, which colour many such crystals, are missing. Local fields would lower the index and the absorption most for light polarised perpendicular to its chains. If p, d or f levels of I form a band edge, spin–orbit coupling mixes them, which can brighten a weak or forbidden transition, though not one that parity forbids.", "The onsets share the error of HSE06's gap. In our tests on 44 magnetic insulators of 3d metals, HSE06 missed the measured gap, mostly an edge of absorption, by 0.7 eV on average, and was usually too wide.", "The remaining notes are on the crystal's structure and ground state.", "In our tests on five chlorides and bromides, the gap in r²SCAN with a U was up to 1.5 eV too narrow.", "r²SCAN+U+rVV10 can choose the wrong magnetic order, or give one to a crystal that really has none."], "caution": "The crystal's structure or ground state is in some doubt; see the notes after the results.", "values": {"refractive_index_at_long_wavelengths": 2.45, "electronic_permittivity": 5.99, "refractive_index_at_589_nm": 2.94, "refractive_index_at_589_nm_by_polarisation": {"at 10° from c": 2.83, "along b": 2.69, "nearly perpendicular to the bc plane": 3.32}, "birefringence_at_long_wavelengths": 0.261, "birefringence_at_589_nm": 0.633, "abbe_number": null, "onset_of_direct_absorption_at_1_per_μm_eV": 1.74, "onset_above_band_gap_eV": 0.03, "onset_of_direct_absorption_at_10_per_μm_eV": 2.02, "direct_absorption_at_589_nm_per_μm": 12, "efficiency_of_an_ideal_solar_cell_0.5_μm_thick_by_direct_absorption_percent": 27.4}, "structure": {"cell": {"a": 14.586, "b": 8.528, "c": 6.899, "beta": 93.24}, "sites": [["Fe", "4i", 0.1747, 0, 0.6228], ["Ge", "2a", 0, 0, 0], ["I", "4i", 0.1754, 0, 0.2503], ["I", "4i", 0.3399, 0, 0.7443], ["I", "8j", 0.086, 0.2382, 0.7513]], "relaxed_in": "r²SCAN+U+rVV10 (U = 2.5 eV on Fe)", "starting_structure": "a calculated one from the Alexandria database"}, "ground_state": {"method": "r²SCAN+U+rVV10", "program": "dft", "energy_above_hull_meV_per_atom": 129, "magnetic_order": "antiferromagnetic"}, "notes_on_the_results": {"notes": ["Every transition is moved up by 0.54 eV, which makes the least direct gap 1.72 eV, as in HSE06. That is also its band gap, to within 0.02 eV.", "The transition across r²SCAN+U+rVV10's least direct gap is forbidden or nearly so: its Kane energy 2|p|²/m is under 0.01 eV. The first transition at that point whose mean Kane energy is 1 eV or more lies 2.30 eV higher.", "The polarisations' onsets lie close together: their spread, from where one reaches 1 per μm to where all do, is 0.08 eV.", "Up to 9 eV, the mean ε₂, smoothed by 0.1 eV, has peaks of 5.5 at 2.5 eV, 5.2 at 4.1 eV and 6.3 at 4.5 eV.", "Light of 589 nm lies above the direct gap, so the index there is the real part of a complex one, which we haven't tested and which can change fast with the wavelength. The mean index doesn't rise from 656 nm to 486, where it is 2.99 and 2.52, so it has no Abbe number.", "Sunlight (AM1.5G) offers 22.4 mA/cm² above the band gap of 1.70 eV, of which a film 500 nm thick on a mirror, with no reflection at its front, absorbs 21.2. With only the radiative loss of a perfect absorber with that gap, a film's efficiency would be 27.4%.", "The remaining notes are on the crystal's structure and ground state.", "The crystal's relaxation moved far from the starting structure."]}, "run_times": {"this_property": ["HSE06 single point with band energies (22 atoms, 12 k-points, bands at 8 k-points, spin-polarised): 97 s on 32 vCPUs (Intel Xeon).", "r²SCAN+U+rVV10 single point with independent-particle optics (22 atoms, 48 k-points, 24-point k-mesh for the optics, 345 bands, k·p interpolation between the k-points, spin-polarised): 5.9 min on 16 vCPUs (Intel Xeon).", "r²SCAN+U+rVV10 single point with independent-particle optics (22 atoms, 48 k-points, 1 k-point for the optics, 59 empty bands, spin-polarised): 76 s on 16 vCPUs (AMD EPYC).", "Together these used 2.8 vCPU-hours."]}}